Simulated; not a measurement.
{"formula": "La6TaO12", "space_group": "R-3", "property": "magnetic moments under pressure", "method": {"name": "r²SCAN, from cells of slightly less and more volume with the shape and atoms relaxed, at 0 K", "program": "dft", "known_error": "In our tests of r²SCAN on three strongly magnetic metals, the net moment's fall with pressure was within 12% of the measured one in two of them, but three times too small in YFe₂, and in 29 crystals whose d ln m/d ln V was 1 or more, another meta-GGA found no magnetic order in half, and typically differed by a factor of two in the rest."}, "notes": ["The values leave out spin–orbit coupling.", "The remaining notes are on the crystal's structure and ground state.", "Without a U, r²SCAN can turn an insulating oxide or halide with moments into a metal.", "r²SCAN can give a metal moments that are too large, or that the real one lacks, and can choose the wrong order."], "caution": "Some of these results are doubtful; see the notes after them.", "values": {"log_moment_slope_with_log_volume": 0.31, "hydrostatic_bulk_modulus_GPa": 135}, "structure": {"cell": {"a": 10.33, "c": 9.916}, "sites": [["La", "18f", 0.0526, 0.2602, 0.6536], ["Ta", "3a", 0, 0, 0], ["O", "18f", 0.0391, 0.2275, 0.404], ["O", "18f", 0.0407, 0.1833, 0.8934]], "relaxed_in": "r²SCAN", "starting_structure": "a calculated one from the Alexandria database"}, "ground_state": {"method": "r²SCAN", "program": "dft", "energy_above_hull_meV_per_atom": 50, "magnetic_order": "ferromagnetic"}, "notes_on_the_results": {"notes": ["With 2% less and more volume (steps of 0.02 in ln V), and the shape and atoms relaxed, in the same magnetic order, the pressure changes by +2.83 and −2.57 GPa, which is a bulk modulus of 135 GPa. Each 1% of volume changes a by 0.33% and c by 0.33%.", "The integral of the spin density's size, which is 0.06 μB per atom, changes by −0.57% when squeezed and by +0.66% when stretched, so d ln m/d ln V is 0.31. The net moment doesn't change.", "Its elastic constants didn't settle whether the structure is mechanically stable, and these results are for it with its symmetry kept.", "The remaining notes are on the crystal's structure and ground state.", "The ground state's Fermi level lies less than 0.1 eV below a gap of about 4.3 eV, with 1 hole between them for every 19 atoms."]}, "run_times": {"this_property": ["r²SCAN relaxation in a fixed cell, 5 runs (19 atoms, 320 k-points, spin-polarised): from 16 s (1 step) to 78 s (4 steps) on 16 vCPUs, summing to 3.2 min."]}}